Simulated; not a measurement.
{"material": "amorphous Sn₆₆W₁₈Ge₁₆ oxide", "nominal_atomic_percent": {"Ge": 5.03, "O": 68.55, "Sn": 20.75, "W": 5.66}, "how_its_cells_were_made": "The learned potential PET-MAD-S 1.6 cooled 6 melts of about 101 atoms (starting temperature 3200 to 3800 K) at 71 to 83 K/ps, with its pressure corrected to DFT's, to 45% of their starting temperature, and then to 300 K in a few ps. VASP, in r²SCAN+rVV10 without spin, then relaxed each glass's atoms and volume at 0 K. Springs kept the hot anions from pairing. So fast a quench leaves more disorder than a real glass has, and the composition may really crystallise or unmix.", "cell": "Number 3 of 6. One cell's values scatter about the glass's.", "atoms_in_the_cell": {"Ge": 5, "O": 67, "Sn": 21, "W": 5}, "structure": {"method": "A learned potential's quench, last relaxed in r²SCAN+rVV10 by our DFT code.", "cubic_cell_side_angstrom": 11.007, "positions_angstrom": {"Ge": [[9.97, 2.29, 7.06], [2.13, 6.05, 7.11], [6.95, 4.07, 6.07], [1.86, 2.66, 3.31], [3.18, 7.31, 9.53]], "O": [[5.86, 9.65, 2.56], [5.69, 7.37, 0.97], [7.48, 10.75, 5.13], [8.36, 7.42, 8.95], [1.39, 2.98, 9.99], [3.61, 0.27, 8.22], [7.9, 6.55, 2.35], [2.8, 7.99, 0.09], [5.57, 10.02, 9.32], [0.89, 6.35, 1.97], [4.49, 9.08, 5.45], [9.56, 4.47, 1.58], [8.13, 8.69, 3.8], [6.71, 5.32, 10.32], [4.41, 2.29, 1.43], [0.3, 8.94, 0.07], [7.51, 2.9, 2.45], [9.97, 3.96, 6.65], [2.9, 4.49, 7.27], [7.72, 2.63, 6.66], [1.49, 3.76, 4.68], [9.38, 10.49, 10.64], [9.75, 2.02, 0.65], [9.45, 0.88, 6.14], [1.22, 1.1, 3.65], [9.95, 6.2, 4.0], [10.47, 8.58, 8.79], [9.23, 0.56, 2.74], [5.72, 4.76, 1.99], [2.1, 9.67, 1.85], [1.23, 0.19, 8.99], [3.64, 5.12, 0.32], [10.17, 3.1, 3.74], [6.05, 8.02, 7.41], [6.27, 0.55, 0.32], [3.58, 2.86, 3.76], [0.84, 0.46, 0.55], [9.84, 6.64, 10.94], [2.32, 8.25, 4.15], [9.43, 8.57, 1.52], [3.61, 5.51, 4.7], [4.23, 2.77, 9.73], [9.62, 1.96, 8.75], [3.33, 7.22, 6.51], [5.52, 3.49, 5.13], [3.1, 8.91, 8.77], [0.75, 1.95, 7.11], [6.85, 1.24, 8.85], [8.14, 10.1, 8.02], [7.82, 4.76, 4.76], [0.69, 6.14, 6.17], [5.51, 0.12, 6.54], [1.85, 10.49, 6.03], [6.24, 4.95, 7.38], [3.99, 7.13, 2.78], [7.64, 8.71, 10.87], [4.78, 6.61, 9.57], [3.79, 10.9, 3.53], [3.2, 1.84, 6.3], [3.63, 0.09, 0.06], [10.11, 9.22, 5.85], [8.33, 6.88, 6.41], [1.62, 3.26, 1.72], [5.94, 1.13, 3.31], [5.86, 7.02, 4.59], [1.88, 6.41, 8.83], [11.0, 9.76, 3.4]], "Sn": [[4.72, 9.44, 7.56], [7.94, 6.75, 4.48], [2.02, 9.97, 10.6], [2.24, 7.7, 2.07], [7.44, 0.69, 6.95], [2.94, 3.2, 0.18], [1.92, 10.23, 3.89], [5.5, 3.05, 3.04], [4.95, 0.98, 9.66], [9.1, 8.45, 7.29], [3.49, 3.7, 5.6], [7.3, 8.43, 1.9], [5.56, 10.55, 4.54], [6.6, 6.51, 8.51], [0.02, 1.6, 10.08], [10.44, 10.43, 1.53], [9.33, 10.38, 4.47], [7.46, 10.59, 9.94], [4.83, 0.27, 1.73], [10.78, 4.75, 5.07], [9.94, 6.42, 1.97]], "W": [[4.07, 7.25, 4.66], [2.1, 0.76, 7.23], [9.58, 8.3, 10.37], [5.4, 5.7, 0.49], [9.25, 2.83, 2.2]]}}, "density": {"method": "The volume that VASP's r²SCAN+rVV10 gave after the learned potential's quench.", "known_error": "It was 4% from the measured density (root mean square) in 45 oxide glasses and dense films.", "g_per_cm3": 6.04}, "thermal_conductivity": {"method": "Calculated by the harmonic theory of Allen and Feldman, in r²SCAN+rVV10 without spin, by our plane-wave PAW DFT code. That relaxed the cell's atoms again at its volume, to 0.003 eV/Å, and found its force constants by perturbation theory, at 500 eV and Γ. They were interpolated to 4×4×4 wavevectors, with the long-ranged forces of the Born charges. A mode's diffusivity sums its couplings to the others by the heat flux, and we gave that sum's delta function a Gaussian's standard deviation of 1.1 meV, which is four spacings of the lower half of the modes. The modes have Bose–Einstein statistics, and the structure is frozen at every temperature. Anharmonicity, the long free paths of sound waves, any electrons' heat and a film's interfaces are left out.", "known_error": "It usually reads low, and it failed its check on films. For about 55 bulk oxide glasses at room temperature, it gave a median 0.8 of the measured value, and 0.65 to 1.1 for eight in ten. About a quarter of those were measured as diffusivities, which we multiplied by our own heat capacities. For 19 oxide and nitride films the median was 0.8 too, but that range was 0.5 to 1.6, and it predicted the changes between one laboratory's films no better than assuming none. In–Zn and In–Ga–Zn oxides read 0.45 to 0.75, and no oxide of Hf or Zr could be checked. Other temperatures are nearly unchecked, and the cold values can be much lower still, as Si₃N₄'s was at 100 K.", "at_300_k_w_per_m_k": 0.643, "along_x_y_and_z_at_300_k_w_per_m_k": [0.656, 0.558, 0.715], "by_temperature_w_per_m_k": {"100 K": 0.366, "150 K": 0.478, "200 K": 0.553, "250 K": 0.606, "300 K": 0.643, "400 K": 0.691, "500 K": 0.718, "600 K": 0.734}}, "dielectric_response": {"method": "Perturbation theory in r²SCAN+rVV10 by our DFT code, on a shifted 2×2×2 mesh, with the ions' part from the harmonic modes at Γ. One soft mode can dominate that part in a cell.", "known_error": "These weren't themselves checked against measurements. In 356 oxide cells both constants were a median 2% above those of a method in VASP, whose static constant erred by about 25% against measured oxides. That one was 1.6 to 1.8 times too high for five of nine films with much La or Zr, and only 0.4 to 0.6 of the four highest measured constants, those of Nb₂O₅, SrTa₂O₆, LaLuO₃ and a bismuth borate.", "electronic_dielectric_constant": 3.9, "static_dielectric_constant": 12.1, "mean_born_charges_e": {"Ge": 3.61, "O": -1.99, "Sn": 4.19, "W": 5.5}}, "run_times": ["r²SCAN+rVV10 relaxation, perturbation theory with a field and Allen–Feldman sums in our DFT code (98 atoms): 603 s on 16 vCPUs (AMD EPYC)."]}